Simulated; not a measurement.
{"material": "amorphous SiO₂/largely crystalline HfO₂ with an oxide layer of 75% Ca and 25% Li", "family": "dipole layers between amorphous silica and largely crystalline hafnia", "design": {"dopant": "Ca", "codopant": "Li", "share": 25}, "added_cations_1e14_per_cm2": {"Ca": 5.44, "Li": 1.81}, "method": "Learned potentials made this structure. NEP89 quenched the two films, and PET-MAD relaxed them, and then, with every mass set to 25 u, melted the middle of the stack at 5000 K, held it at 3200 K for 4.5 ps, cooled it to 1400 K in 9 ps and then to 100 K, and relaxed it. r²SCAN in our DFT code at 500 eV (PAW, Γ point, dipole correction) then relaxed it for up to 12 steps, towards 0.12 eV/Å. Atoms tagged 0 stayed where the potentials put them, and those tagged 2 moved as one body. The undoped stacks' and crystalline oxides' values were calculated beforehand in our DFT code, with the same PAW files. A threshold shift is the vacuum step of a blank, which is the same stack with a layer of HfO₂, less this stack's.", "check_against_measurements": {"summary": "This method missed its check against measured shifts twice. At first, against the stack with no layer, only three of La, Al, Y, Mg and Sc had the right sign, where four were asked. The blank was brought in after that, and Ti, Ta, Sr and three lanthanides were tried, the last with Y standing in for them in the melt. Differences between layers were then 0.32 V off (root mean square), where 0.25 was allowed and predicting no change gives 0.44. Against the blank, ten of the 11 shifts were too negative, and two of the three measured as positive weren't reproduced. The most negative shift was about twice the largest reported for it, and for the four new elements with negative measured shifts, differences were no better than predicting none. So the check supports a large change's direction, and not its size. Most measured doses are unknown, and two values are inferred from abstracts. The other elements, and the gap, thickness and energy, are unchecked.", "properties": {"threshold shift": {"bar": "missed, with differences between layers 0.32 V off, where 0.25 was allowed and predicting no change gives 0.44, and two of three measured positive shifts not reproduced", "least_change_taken_as_resolved": "0.75 V"}}}, "limits": "There is no silicon channel, gate metal or fixed charge, and the layer was put at the interface by hand. The potentials have no explicit long-range electrostatics. PET-MAD's energies favour large dipoles more than r²SCAN's do, so it probably exaggerates differences between layers. The slab's free faces can set its gap. The melt's height is fixed by an assumed volume for each oxide, which the added thickness mostly repeats.", "zero_of_the_shifts": "The blank only adds HfO₂ to HfO₂, which should shift nothing, yet its vacuum step lies 0.26 ± 0.05 V from that of the stack with no layer, for an unknown cause. So the zero of these shifts is unsure by about that much, and those from the blank were mostly more negative than the measured ones.", "cells": 124, "threshold_shift_V": {"mean": -0.834, "standard_error": 0.082}, "added_thickness_angstrom": {"mean": 1.704, "standard_error": 0.025}, "slab_gap_r2SCAN_plus_HSE06_opening_eV": {"mean": 4.931, "standard_error": 0.05}, "energy_per_cation_from_crystalline_oxide_eV": {"mean": -0.71, "standard_error": 0.033}, "single_cells_shifts_V": [0.46, -0.79, 0.0, -1.61, -0.55, 0.62, -0.86, -1.46, -2.79, -0.74, -0.5, -1.95, -1.16, -0.34, 0.13, -0.4, -0.62, -1.56, -1.17, -1.04, -1.87, 0.77, 0.46, -0.49, -0.13, -0.8, -2.82, -0.49, -0.86, -1.13, -1.56, -0.96, -0.95, -0.93, -0.08, -0.43, -1.06, -1.24, -0.8, -0.59, -2.33, -0.37, -1.6, -1.9, -1.34, -0.08, 0.39, 0.98, -1.33, -0.17, -0.59, -0.84, -0.35, -0.07, -2.81, -0.65, -0.76, -0.72, -1.17, -0.11, 0.61, -0.71, 0.63, -1.47, 0.4, -0.06, -1.93, -2.01, -1.94, -1.08, 0.71, -1.43, -1.19, -0.2, -1.01, -1.84, -3.0, -2.34, -0.73, -1.19, -0.74, -0.46, -1.02, -2.11, -2.68, 0.73, -1.2, -1.11, -0.92, -0.26, 1.74, 0.73, -0.55, -0.82, -2.14, -0.52, -2.32, -2.24, -1.47, -0.1, 0.14, -1.58, -0.04, -1.23, -0.87, -0.38, 0.74, -1.55, -0.48, -0.61, -1.31, -0.83, -0.55, -1.59, -1.68, 0.72, -1.08, -0.48, -0.85, 0.74, -2.0, -0.76, -0.43, -2.16], "report": "Means over 124 cells, each ± its standard error. Learned potentials melted, quenched and relaxed them, and r²SCAN relaxed their middles further.\nLeft out: 4 because an atom of the melt reached an outer face.\nThreshold shift from the blank: −0.83 ± 0.08 V. Single cells scatter by 0.91 V, with quartiles of −1.44, −0.81 and −0.35 V.\nThat is a dipole of −0.31 ± 0.03 D for each added cation, counted positive where the hafnia's side is positive.\nFrom the stack with no layer, the shift would be −0.56 ± 0.09 V. The check against measurements didn't settle which zero is better.\nFormal ionic charges on the same atoms, with no electronic screening, would give −0.73 ± 0.30 V from the blank.\nIn 4 of the cells, HSE06 at fixed atoms moves the shift by +0.01 ± 0.02 V. That isn't included.\nNo measured shift was compared for Ca.\nNo measured shift was compared for Li.\nCa: effective coordination number 4.7, with Ca–O bonds of 2.34 Å. Of its oxygens, 56% also bind Si and 58% Hf. Its depths have a standard deviation of 1.9 Å.\nLi: effective coordination number 3.0, with Li–O bonds of 1.95 Å. Of its oxygens, 67% also bind Si and 44% Hf. Its depths have a standard deviation of 3.0 Å.\nAgainst the stack with no layer, Si–O–Si bridges change by −2.3 ± 0.2 a cell, and oxygens on just one Si by +4.8 ± 0.3. Against the blank, whose HfO₂ itself opens about two bridges, they change by −0.2 ± 0.2 and +0.7 ± 0.3.\nThickness added to the stack with no layer: +1.70 ± 0.02 Å. The melt was held 1.77 Å taller, by an assumed 24.4 Å³ for each added cation with its oxygen, so this thickness mostly repeats an input.\nGap of the whole slab: 4.93 ± 0.05 eV, against 5.09 in the blank. It is r²SCAN's mean of 3.93 eV, plus the 1.00 eV that HSE06 adds in 4 of the cells.\nIn r²SCAN the highest filled state lies 94% on O, with 27% in the two unmelted outer layers. In r²SCAN the lowest empty state lies 51% on O, 36% on Hf, 8% on Si, with 65% in the two unmelted outer layers. A state's shares are as our DFT code divides it among the atoms, and another division would give other shares.\nEnergy to take in a cation from CaO (space group 225, relaxed in r²SCAN in VASP) and Li₂O (space group 225, relaxed in r²SCAN in VASP): −0.71 ± 0.03 eV. It includes what the fast quench leaves in the glass.\nr²SCAN's root mean square force on the melted atoms was 0.22 eV/Å before it relaxed them. The largest force left in a cell has a median of 0.11 eV/Å, and is at most 1.42.", "run_times": ["melt and quench of 2 cells with the learned potential PET-MAD, 64 runs (159 atoms): 1,928 to 5,851 s each on 4 vCPUs (AMD EPYC, Intel Xeon).", "r²SCAN relaxation in our DFT code, 124 runs (159 atoms): 124 to 1,254 s each on 16 vCPUs (AMD EPYC, Intel Xeon).", "HSE06 single point in our DFT code, 4 runs (159 atoms): 362 to 1,818 s each on 16 vCPUs (AMD EPYC, Intel Xeon)."]}